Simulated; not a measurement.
{"material": "amorphous Dy₂Si₂O₇ on 3C-SiC", "family": "amorphous insulators on silicon, germanium and other cubic channels", "design": {"channel": "3C-SiC", "host": "Dy", "guest": "Si", "share": 0.5, "nitrogen": 0}, "what": "one cell of amorphous Dy₂Si₂O₇", "formula": "Dy20O70Si20", "method": "Quenched from the melt with the learned potential PET-MAD, which also gave the vibrations, and relaxed with its cell in r²SCAN (our DFT code). The gap with vibrations is from one snapshot, so its difference from the gap at rest is noisy. A gap is at Γ. It passes over one filled level for every 20 anions, and up to as many empty ones that are spread over fewer than ten atoms. The optical permittivity is from r²SCAN in VASP.", "check_against_measurements": {"summary": "This method failed its check, against internal photoemission from one group on 12 channels and photoemission from seven groups on silicon. Between channels, a change in the insulator's conduction edge over the channel's valence edge was 0.68 eV off (root mean square), where 0.5 was allowed and predicting no change gives 0.70. A change of insulator was 0.69 eV off for electrons, against 0.64, and 0.87 for holes, against 0.92. Without silica, both were about twice as far off as predicting no change. Against internal photoemission, the conduction edges of insulators other than silica lay 0.5 eV too low on silicon, on average, and 0.5 eV too high on germanium. Barriers for holes were 0.7 eV too high on average, and Al₂O₃'s and HfO₂'s on silicon 0.9 to 2.3 eV too high. Nine of the alloy channels weren't compared, SiGe among them. The channel's gap, which the barrier for electrons subtracts, is unchecked, as are the density, the permittivity and the bonds.", "properties": {}}, "known_limit": "Where our DFT code holds a lanthanide's 4f shell in the core, it uses pslibrary's PAW files with an added f projector. That projector was set by agreement with VASP, so a repeat in VASP isn't wholly independent.", "caveats": ["The learned potential treated Dy as Y. DFT has Dy with its 4f shell in the core, so the edges leave out any 4f levels.", "By our own rule, a cell is partly crystallised if its cations' strongest Bragg peak is over half a perfect crystal's. Glassy ones have 0.15 to 0.4 of it, and some lie between.", "The hybrid's gaps of these glasses can miss those of real films by about 2 eV either way. Silica's is 9.9 eV against a measured 8.9 (Afanas'ev and Stesmans, 2000)."], "quench_ps": 13.8, "partly_crystallised": false, "density_g_cm3": 5.201, "optical_permittivity_zz": 2.893, "gap_ev": {"r2scan": 4.925, "hse06": 6.016, "dielectric_dependent_pbe0": 7.696, "dielectric_dependent_pbe0_with_vibrations": 7.379}, "cations": {"Dy": {"anions_around": 6.65, "median_bond_angstrom": 2.313}, "Si": {"anions_around": 4.0, "median_bond_angstrom": 1.629}}, "largest_force_left_ev_angstrom": 0.06, "structure_from_learned_potential": {"lattice_angstrom": [[11.696, 0.0, 0.0], [0.0, 11.696, 0.0], [0.0, 0.0, 11.696]], "sites_fractional": [["Dy", 0.872, 0.7682, 0.3624], ["O", 0.72, 0.132, 0.7711], ["O", 0.4866, 0.5393, 0.6745], ["Si", 0.6267, 0.3127, 0.5382], ["O", 0.2928, 0.2389, 0.2583], ["Si", 0.7591, 0.3115, 0.3156], ["O", 0.0745, 0.4448, 0.4602], ["O", 0.0615, 0.9272, 0.6399], ["Si", 0.9875, 0.3442, 0.4202], ["O", 0.9328, 0.2844, 0.5346], ["O", 0.2803, 0.3954, 0.0602], ["O", 0.6125, 0.5811, 0.2341], ["O", 0.1518, 0.7296, 0.229], ["Si", 0.0664, 0.2339, 0.8495], ["O", 0.4234, 0.0502, 0.2075], ["Dy", 0.8617, 0.389, 0.6896], ["O", 0.2986, 0.9068, 0.0757], ["Si", 0.2794, 0.2467, 0.6895], ["O", 0.3005, 0.1627, 0.0491], ["O", 0.2794, 0.8626, 0.6252], ["Si", 0.3703, 0.9184, 0.1949], ["O", 0.3715, 0.1493, 0.6751], ["O", 0.282, 0.8961, 0.3028], ["Si", 0.5759, 0.7927, 0.7624], ["O", 0.0744, 0.2609, 0.3483], ["Dy", 0.4546, 0.6669, 0.282], ["O", 0.835, 0.6256, 0.2373], ["Dy", 0.6533, 0.1293, 0.1495], ["O", 0.0173, 0.689, 0.7501], ["Si", 0.3153, 0.862, 0.7632], ["O", 0.4893, 0.3388, 0.544], ["O", 0.492, 0.2427, 0.1282], ["Si", 0.3747, 0.176, 0.1678], ["Dy", 0.5655, 0.4281, 0.1307], ["Si", 0.4197, 0.433, 0.6183], ["O", 0.5066, 0.4394, 0.9534], ["Dy", 0.7214, 0.0325, 0.4386], ["Dy", 0.048, 0.6158, 0.5516], ["O", 0.3554, 0.3644, 0.7239], ["O", 0.1384, 0.8185, 0.4564], ["O", 0.4706, 0.8279, 0.2046], ["O", 0.0011, 0.6469, 0.3832], ["Dy", 0.6196, 0.5041, 0.8222], ["O", 0.9103, 0.7799, 0.558], ["O", 0.7358, 0.157, 0.9862], ["Si", 0.9231, 0.9019, 0.6228], ["Dy", 0.2408, 0.3574, 0.4068], ["O", 0.2106, 0.2421, 0.8165], ["O", 0.7118, 0.3271, 0.186], ["O", 0.6375, 0.6963, 0.837], ["Dy", 0.7606, 0.983, 0.8828], ["Dy", 0.0217, 0.5781, 0.2178], ["O", 0.2959, 0.6835, 0.3955], ["Dy", 0.1291, 0.2961, 0.1415], ["O", 0.5681, 0.9549, 0.5427], ["O", 0.6798, 0.3804, 0.6466], ["Dy", 0.8721, 0.4397, 0.9734], ["O", 0.1883, 0.4637, 0.2439], ["O", 0.0775, 0.1872, 0.9806], ["O", 0.996, 0.7076, 0.071], ["O", 0.4334, 0.7821, 0.7467], ["Si", 0.722, 0.6256, 0.1607], ["Si", 0.3011, 0.4889, 0.1622], ["O", 0.3228, 0.6197, 0.1233], ["O", 0.8436, 0.8915, 0.0426], ["O", 0.1594, 0.6007, 0.9115], ["O", 0.6375, 0.7628, 0.6373], ["O", 0.9976, 0.4198, 0.1063], ["Si", 0.2121, 0.7807, 0.3402], ["Dy", 0.3844, 0.3053, 0.9265], ["O", 0.3313, 0.4846, 0.5252], ["O", 0.1947, 0.2675, 0.584], ["O", 0.7247, 0.5381, 0.0522], ["O", 0.4126, 0.4651, 0.2427], ["O", 0.7577, 0.1725, 0.3209], ["Si", 0.6008, 0.8222, 0.5136], ["O", 0.6391, 0.1745, 0.5454], ["Dy", 0.1935, 0.7364, 0.0399], ["Dy", 0.8327, 0.6856, 0.721], ["O", 0.9898, 0.3492, 0.8389], ["Dy", 0.5411, 0.0835, 0.6913], ["O", 0.2101, 0.6287, 0.6756], ["Dy", 0.3648, 0.6692, 0.5753], ["O", 0.8825, 0.0088, 0.541], ["O", 0.6411, 0.9637, 0.0356], ["O", 0.0232, 0.1414, 0.7574], ["O", 0.7306, 0.345, 0.8732], ["Si", 0.7196, 0.8908, 0.1217], ["O", 0.8125, 0.5324, 0.8196], ["O", 0.6923, 0.7576, 0.1314], ["Si", 0.1458, 0.6668, 0.794], ["O", 0.8887, 0.5455, 0.6054], ["O", 0.6012, 0.9245, 0.7931], ["O", 0.505, 0.7381, 0.462], ["O", 0.7192, 0.9673, 0.2377], ["Si", 0.1711, 0.9166, 0.5505], ["O", 0.2161, 0.7911, 0.8328], ["O", 0.0713, 0.9078, 0.029], ["Dy", 0.2024, 0.0251, 0.9635], ["O", 0.6725, 0.3587, 0.4145], ["O", 0.3273, 0.9796, 0.8268], ["Dy", 0.0446, 0.1347, 0.573], ["O", 0.8812, 0.3767, 0.3349], ["O", 0.8562, 0.8888, 0.7434], ["O", 0.7105, 0.8363, 0.4327], ["Si", 0.9686, 0.843, 0.0982], ["O", 0.949, 0.8679, 0.2316], ["O", 0.5394, 0.2106, 0.8607], ["Si", 0.6786, 0.2175, 0.8736], ["O", 0.1855, 0.0401, 0.5011]]}, "structure_after_r2scan": {"lattice_angstrom": [[11.666, -0.044, 0.04], [-0.044, 11.971, -0.112], [0.04, -0.112, 11.275]], "sites_fractional": [["Dy", 0.8799, 0.7652, 0.3631], ["O", 0.7095, 0.1323, 0.7523], ["O", 0.5, 0.5307, 0.6898], ["Si", 0.6203, 0.3005, 0.5082], ["O", 0.2945, 0.2437, 0.2688], ["Si", 0.7672, 0.3061, 0.2983], ["O", 0.0736, 0.4445, 0.4735], ["O", 0.064, 0.9235, 0.6475], ["Si", 0.9883, 0.3456, 0.4268], ["O", 0.9399, 0.2792, 0.5419], ["O", 0.2771, 0.3978, 0.062], ["O", 0.6086, 0.5913, 0.2418], ["O", 0.1496, 0.7317, 0.2307], ["Si", 0.0621, 0.2294, 0.8552], ["O", 0.4197, 0.0515, 0.2206], ["Dy", 0.8538, 0.3924, 0.6915], ["O", 0.2963, 0.9153, 0.0801], ["Si", 0.277, 0.2501, 0.6904], ["O", 0.3075, 0.1644, 0.053], ["O", 0.2844, 0.8616, 0.6226], ["Si", 0.3751, 0.9211, 0.1982], ["O", 0.3642, 0.1508, 0.6781], ["O", 0.2963, 0.8801, 0.3123], ["Si", 0.5791, 0.7977, 0.7647], ["O", 0.073, 0.2708, 0.3421], ["Dy", 0.4498, 0.6792, 0.2756], ["O", 0.8336, 0.6291, 0.2276], ["Dy", 0.6551, 0.1275, 0.1397], ["O", 0.0211, 0.6901, 0.7593], ["Si", 0.3195, 0.8627, 0.7646], ["O", 0.4883, 0.336, 0.5394], ["O", 0.4985, 0.2389, 0.1466], ["Si", 0.3767, 0.1757, 0.1794], ["Dy", 0.5658, 0.422, 0.1611], ["Si", 0.4301, 0.4306, 0.6253], ["O", 0.5061, 0.4324, 0.98], ["Dy", 0.727, 0.0274, 0.4277], ["Dy", 0.047, 0.6156, 0.5541], ["O", 0.3591, 0.3621, 0.7287], ["O", 0.1333, 0.8151, 0.459], ["O", 0.478, 0.835, 0.1913], ["O", 0.0007, 0.6369, 0.3779], ["Dy", 0.6192, 0.522, 0.8608], ["O", 0.9139, 0.7743, 0.5614], ["O", 0.74, 0.1668, 0.9727], ["Si", 0.9265, 0.8964, 0.6245], ["Dy", 0.2434, 0.3702, 0.4095], ["O", 0.2039, 0.2524, 0.8198], ["O", 0.7375, 0.3297, 0.1594], ["O", 0.6411, 0.7096, 0.8475], ["Dy", 0.7604, 0.992, 0.8714], ["Dy", 0.0203, 0.5825, 0.2008], ["O", 0.2924, 0.6764, 0.4025], ["Dy", 0.1268, 0.3009, 0.1466], ["O", 0.572, 0.9507, 0.5353], ["O", 0.6995, 0.3643, 0.6001], ["Dy", 0.8488, 0.4077, 0.9907], ["O", 0.1822, 0.4724, 0.2459], ["O", 0.0777, 0.1861, 0.9904], ["O", 0.9977, 0.7216, 0.0638], ["O", 0.4358, 0.7811, 0.7516], ["Si", 0.715, 0.6314, 0.1584], ["Si", 0.2978, 0.4948, 0.1636], ["O", 0.3214, 0.6226, 0.1239], ["O", 0.8416, 0.8963, 0.0371], ["O", 0.171, 0.608, 0.9188], ["O", 0.6374, 0.7618, 0.6357], ["O", 0.9912, 0.4175, 0.107], ["Si", 0.2141, 0.7739, 0.3465], ["Dy", 0.3847, 0.3043, 0.9313], ["O", 0.3415, 0.486, 0.5338], ["O", 0.1953, 0.2677, 0.5793], ["O", 0.7079, 0.5377, 0.0511], ["O", 0.4045, 0.4718, 0.2536], ["O", 0.7708, 0.171, 0.3039], ["Si", 0.6043, 0.8207, 0.5085], ["O", 0.6225, 0.1651, 0.5149], ["Dy", 0.1969, 0.7485, 0.0434], ["Dy", 0.838, 0.6817, 0.7394], ["O", 0.9723, 0.3316, 0.8466], ["Dy", 0.532, 0.0799, 0.679], ["O", 0.2128, 0.6317, 0.675], ["Dy", 0.3744, 0.6629, 0.5812], ["O", 0.8869, 0.9987, 0.538], ["O", 0.6421, 0.9676, 0.0267], ["O", 0.0304, 0.1302, 0.7626], ["O", 0.7118, 0.3461, 0.8498], ["Si", 0.7158, 0.8915, 0.115], ["O", 0.8112, 0.5282, 0.8382], ["O", 0.6909, 0.7598, 0.1227], ["Si", 0.151, 0.6705, 0.7986], ["O", 0.8871, 0.55, 0.615], ["O", 0.6, 0.9291, 0.7873], ["O", 0.504, 0.7407, 0.4575], ["O", 0.7115, 0.9694, 0.2344], ["Si", 0.1723, 0.914, 0.5531], ["O", 0.2183, 0.7955, 0.8352], ["O", 0.0716, 0.9182, 0.0294], ["Dy", 0.2034, 0.0306, 0.9638], ["O", 0.6479, 0.342, 0.3698], ["O", 0.3334, 0.9801, 0.827], ["Dy", 0.0461, 0.1304, 0.5718], ["O", 0.8753, 0.3778, 0.3478], ["O", 0.8571, 0.8853, 0.7483], ["O", 0.7149, 0.8319, 0.4249], ["Si", 0.9672, 0.8524, 0.0947], ["O", 0.9456, 0.8751, 0.2339], ["O", 0.5326, 0.2021, 0.863], ["Si", 0.6703, 0.2181, 0.859], ["O", 0.1857, 0.033, 0.4991]]}, "run_times": ["r²SCAN and HSE06 on the channel's crystal in our DFT code (8 atoms): 9 s on 16 vCPUs (AMD EPYC).", "melt, quench and vibrations of the glass with PET-MAD, 6 runs (110 atoms): 1,764 to 3,794 s each on 4 vCPUs (AMD EPYC).", "r²SCAN relaxation of the glass in our DFT code, 6 runs (110 atoms): 126 to 556 s each on 16 vCPUs (AMD EPYC, Intel Xeon).", "levels of the glass in our DFT code, once with HSE06 and twice with dielectric-dependent PBE0, 6 runs (110 atoms): 210 to 660 s each on 16 vCPUs (AMD EPYC, Intel Xeon).", "melt and quench of the insulator on the channel with PET-MAD, 10 runs (238 atoms): 694 to 1,422 s each on 16 vCPUs (AMD EPYC, Intel Xeon).", "r²SCAN relaxation of the stack in our DFT code, 10 runs (238 atoms): 95 to 222 s each on 16 vCPUs (AMD EPYC, Intel Xeon)."]}